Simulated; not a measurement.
{"formula": "CaMgB6O8(OH)6·3H2O", "space_group": "P2/c", "property": "a calculation that gave no result", "of": {"calculation": "Bader's analysis"}, "method": {"name": "Bader's analysis, for the crystal as relaxed in r²SCAN", "program": "dft"}, "notes": ["The remaining notes are on the crystal's structure and ground state.", "The gap in r²SCAN is typically 20 to 30% too narrow, by our tests."], "structure": {"cell": {"a": 11.73, "b": 6.665, "c": 8.218, "beta": 102.67}, "sites": [["Ca", "2e", 0, 0.0243, 0.25], ["Mg", "2b", 0.5, 0.5, 0], ["H", "4g", 0.0593, 0.334, 0.0107], ["H", "4g", 0.1551, 0.5074, 0.2217], ["H", "4g", 0.2818, 0.4734, 0.5278], ["H", "4g", 0.4003, 0.1277, 0.9499], ["H", "4g", 0.4307, 0.287, 0.2399], ["H", "4g", 0.4775, 0.1465, 0.5985], ["B", "4g", 0.1157, 0.2615, 0.5505], ["B", "4g", 0.2684, 0.0043, 0.656], ["B", "4g", 0.2758, 0.2135, 0.4074], ["O", "2f", 0.5, 0.3767, 0.25], ["O", "4g", 0.0097, 0.2166, 0.973], ["O", "4g", 0.1458, 0.4684, 0.6037], ["O", "4g", 0.1514, 0.2292, 0.3931], ["O", "4g", 0.1741, 0.1126, 0.6784], ["O", "4g", 0.3095, 0.1592, 0.2524], ["O", "4g", 0.3253, 0.0528, 0.5321], ["O", "4g", 0.3321, 0.4085, 0.4631], ["O", "4g", 0.451, 0.2201, 0.9043]], "relaxed_in": "r²SCAN", "starting_structure": "a calculated one from the Materials Project"}, "ground_state": {"method": "r²SCAN", "program": "dft", "energy_above_hull_meV_per_atom": 0, "magnetic_order": "none"}, "notes_on_the_results": {"notes": ["The DFT code has no result, since this run didn't finish."]}, "run_times": {"this_calculation": ["r²SCAN single point with Bader charges, stopped by an error, 3 runs (74 atoms, 60 k-points): 65 s to 4.3 min each on 16 vCPUs, summing to 7.0 min."]}}